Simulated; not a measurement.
{"property": "adsorption energy", "adsorbate": "MeSH", "adsorbate_name": "methanethiol", "adsorbate_formula": "CH4S", "surface": "Mo(110), with half a layer of O in threefold hollows (2×1)", "series": ["Adsorption of H2S and the thiols, RSH, on Mo(110), with half a layer of O in threefold hollows (2×1), changing the group R", "Adsorption of MeSH on metals with adsorbed O, changing the metal, with its usual cover of O", "Adsorption of MeSH on the metals, nitrides and oxides that meet in selective deposition, changing the surface"], "definition": "The energy of the slab with one adsorbate, less those of the relaxed clean slab and the free adsorbate, so that a negative one means binding. It has no zero-point, thermal or spin–orbit term.", "method": "Plane-wave PAW DFT, with a dipole correction and Gaussian smearing of 0.2 eV, extrapolated to none. r²SCAN+rVV10 relaxed the slabs at a cutoff of 570 eV with a Γ-centred 3×3 mesh. rev-vdW-DF2, vdW-DF2 and RPBE each relaxed the lowest structure and its references again, with no search of its own (so a looser form may be lower in it) and with the slab scaled to its own lattice, at 510 eV (570 for vdW-DF2). The free adsorbate is in a box, at Γ with 0.01 eV of smearing. The DFT code's cutoffs are the middle of a smooth edge, and its single points have its search for lower electronic states. The slab's runs have no spin.", "slab": "The slab was cut from the bulk crystal, with 4 atomic layers. The lowest 2 are held at the bulk's places. Its cell has 64 Mo and 8 O, and one adsorbate on one side, which is 0.89 per nm².", "search": "The learned potential PET-MAD with D3 and another learned potential proposed poses from 208 starts and 48 further moves. DFT took a few steps in 10 trials, and went on to relax 5. The search was for the whole molecule, and didn't look for its reactions, whose products may lie much lower. Starts were put in contact, so a barrier may lie between the gas and a structure here.", "known_errors": "This sort of face wasn't checked against measurements. On others r²SCAN+rVV10 mostly bound small adsorbates too strongly, with mean errors of 23% for atoms, radicals and CO on bare metals, 31% for other molecules there and 41% on bare conducting compounds. Against the RPA on its own structures, on Cu, Ru, Mo and TiN, r²SCAN+rVV10 bound molecules more strongly by 0.42 eV on average (44%, in 38 cases), and atoms and radicals by 0.45 eV (12%, in 17). rev-vdW-DF2 did so by 21% and 13%. In 70 random cases, two searches that were at least as thorough as this one differed by over 0.05 eV in five (by up to 1.2 eV, or about 50%), and in a sixth only one of them found a minimum with the molecule whole. So a lower structure is missed in a few per cent or more. In 25 cases, 1.3 to 2 times the area moved the energy by 0.02 eV on average (1%), and 0.19 at most. On ten metallic faces two more held layers moved CO's and O's energies by 0.06 eV on average (2%), and by 0.13 at most.", "notes": ["The pattern of O is borrowed from W(110)."], "adsorption_energy_eV": {"r²SCAN+rVV10": -1.17, "rev-vdW-DF2": -1.07, "vdW-DF2": -0.76, "RPBE": -0.3}, "agreement": "The 4 functionals agree on the sign. They span 0.87 eV, or 74% of r²SCAN+rVV10's value.", "lower_product_from_another_start": {"about": "So in r²SCAN+rVV10 the whole adsorbate is at best metastable. The barrier to this wasn't calculated and may be high, and other products may lie lower.", "binding": "It is split into CH3S (bonded to the surface's Mo) and H (bonded to the surface's Mo). Within the adsorbate 1 S–H bond opened.", "energy_from_the_same_zero_eV": {"r²SCAN+rVV10": -2.3, "rev-vdW-DF2": -2.1, "vdW-DF2": -1.37, "RPBE": -1.26}}, "log10_of_the_desorption_rate_per_s": {"about": "Only an estimate, which takes the binding energy for the barrier. Its prefactor of 1e15 per second is assumed, and could be off by two or three powers of ten. Each 0.1 eV of error in the energy is about another, and r²SCAN+rVV10 mostly binds too strongly, so the true rate is probably higher, and may lie outside the range. A reaction may come first.", "150 °C": {"r²SCAN+rVV10": 1, "range_over_the_functionals": [1, 11]}, "300 °C": {"r²SCAN+rVV10": 5, "range_over_the_functionals": [5, 12]}}, "in_r²SCAN+rVV10": {"geometry": {"about": "A bond here is a distance within 0.4 Å of the sum of two covalent radii, or 0.3 Å with H.", "binding": "Its S is bonded to 1 Mo of the surface. It donates 1 hydrogen bond.", "bonds_to_the_surface": {"adsorbate S (which had bonds to 1 C and 1 H) to surface Mo (which had 1 O among its neighbours)": {"ang": [2.58], "bond_index_ICOBI": [0.36]}}, "hydrogen_bonds_ang": [{"adsorbate S–H···O": 2.21}], "height_of_its_lowest_S_over_the_outermost_O_ang": 1.4, "its_most_changed_bonds_free_and_adsorbed_ang": {"S–H": [[1.342, 1.351]], "C–H": [[1.088, 1.091], [1.087, 1.088], [1.088, 1.088]], "S–C": [[1.813, 1.814]]}, "angles_free_and_adsorbed_deg": {"at its bonded S": [[97.0], [98.6]]}, "largest_move_in_the_slab_but_for_H_ang": {"Mo": 0.13}, "shortest_distance_to_its_periodic_images_ang": 8.5}, "parts_of_the_energy_eV": {"straining_the_slab": 0.15, "straining_the_adsorbate": 0.01, "joining_the_two_in_those_shapes": -1.33}, "rVV10's_term_within_the_whole_eV": -0.34, "bader_charges_e": {"net_on_the_adsorbate's_atoms": 0.12, "at_its_closest_bonds_before_and_after": {"adsorbate S (which had bonds to 1 C and 1 H)": [0.02, -0.03], "surface Mo (which had 1 O among its neighbours)": [0.37, 0.47]}}, "dipole_of_the_free_adsorbate_debye": 1.59, "work_function_clean_and_covered_eV": [5.17, 4.35], "d_band_centre_of_the_clean_site_from_the_fermi_level_eV": {"Mo": -0.37}, "vibrations": {"about": "Harmonic and unscaled. The slab is fixed but for atoms bonded to the adsorbate (unless 6.5 or more times as heavy as their partner), so some modes are partly the slab's. The zero-point change is with all of it fixed. The adsorbed list has only modes with over 12% of their kinetic energy on the adsorbate. Modes against the surface are rough, and those under 100 cm⁻¹ aren't listed.", "free_per_cm": [3139, 3135, 3045, 2685, 1483, 1469, 1348, 1098, 976, 801, 710, 241], "adsorbed_per_cm": [3159, 3124, 3019, 2597, 1453, 1448, 1329, 1071, 965, 808, 689, 583, 217, 206, 195, 176, 141, 131, 112], "change_of_zero_point_energy_on_adsorption_eV": 0.06}, "other_relaxed_structures": [{"binding": "Its S is bonded to 2 Mo of the surface.", "closest_bonds": ["adsorbate S (which had bonds to 1 C and 1 H) to surface Mo (which had 1 O among its neighbours), 2.56 Å", "adsorbate S (which had bonds to 1 C and 1 H) to surface Mo (which had 2 O among its neighbours), 2.86 Å"], "energy_from_the_same_zero_eV": -1.13}, {"binding": "Its S is bonded to 1 Mo of the surface.", "closest_bonds": ["adsorbate S (which had bonds to 1 C and 1 H) to surface Mo (which had 1 O among its neighbours), 2.57 Å"], "energy_from_the_same_zero_eV": -1.12}, {"binding": "Its S is bonded to 3 Mo of the surface, in a hollow with no atom of the next layer beneath it.", "closest_bonds": ["adsorbate S (which had bonds to 1 C and 1 H) to surface Mo (which had 1 O among its neighbours), 2.51 Å", "adsorbate S (which had bonds to 1 C and 1 H) to surface Mo (which had 1 O among its neighbours), 2.53 Å"], "energy_from_the_same_zero_eV": -1.07}], "structure": {"about": "In Å, from the slab's nearest atom, with z along the outward normal.", "cell_ang": [[10.891, 0.0, 0.0], [-3.63, 10.268, 0.0], [0.0, 0.0, 29.0]], "adsorbate": ["C 2.22 3.20 2.17", "S 2.40 1.56 1.41", "H 2.03 3.07 3.24", "H 3.16 3.71 2.01", "H 1.40 3.75 1.70", "H 1.12 1.14 1.52"], "nearest_atoms_of_the_slab": ["O 0.00 0.00 0.00", "O 3.66 5.15 -0.01", "Mo 3.12 1.72 -1.06", "O 4.66 2.64 0.04", "Mo 0.52 1.65 -1.14", "O -0.88 2.59 0.01", "Mo 2.23 4.34 -1.22", "Mo -0.37 4.22 -1.12", "Mo 1.43 -0.93 -1.13", "O 5.46 0.02 0.01", "Mo 5.08 4.21 -1.14", "Mo 4.04 -0.81 -1.18", "O -1.80 5.16 0.00"]}}, "as_the_other_functionals_relaxed_it": {"rev-vdW-DF2": {"lattice_longer_by_percent": 0.1, "bond_from_its_S_to_Mo_ang": 2.58}, "vdW-DF2": {"lattice_longer_by_percent": 2.7, "binding": "Its S is bonded to 1 Mo of the surface.", "bond_from_its_S_to_Mo_ang": 2.75}, "RPBE": {"lattice_longer_by_percent": 1.0, "binding": "Its S is bonded to 1 Mo of the surface.", "bond_from_its_S_to_Mo_ang": 2.68}}, "orbital_levels_from_the_vacuum_eV": {"about": "An empty level within 1.2 eV of the vacuum is left out.", "r²SCAN+rVV10": {"free_adsorbate": {"highest_filled": -5.79}}}, "runs_below": "They are those on the slab with its adsorbate, and any that ran out of memory. The references' had like inputs, and are left out with their warnings. The first steps were stopped after six on purpose, which the DFT code can call a failure.", "run_times": ["relaxations with a learned potential, and not DFT (78 atoms): 31 s on one shared H100.", "search for poses with the learned potential PET-MAD-S 1.6.0 and D3 (78 atoms): 616 s on 16 vCPUs (AMD EPYC).", "r²SCAN+rVV10 first steps from several poses in the DFT code, 3 runs (78 atoms): 1,177 to 2,576 s each on 8 vCPUs (AMD EPYC).", "r²SCAN+rVV10 relaxation, 4 runs (78 atoms): 235 to 1,065 s each on 8 vCPUs (AMD EPYC).", "r²SCAN+rVV10 forces at displaced structures, for vibrations, in the DFT code (78 atoms): 7,502 s on 8 vCPUs (AMD EPYC).", "r²SCAN+rVV10 single point, 5 runs (78 atoms): 290 to 520 s each on 16 vCPUs (AMD EPYC).", "run in the DFT code that needed more memory, 3 runs: 150 to 353 s each on 8 vCPUs (AMD EPYC).", "rev-vdW-DF2 relaxation, 2 runs (78 atoms): 403 to 668 s each on 8 vCPUs (AMD EPYC).", "rev-vdW-DF2 single point, 2 runs (78 atoms): 85 to 109 s each on 16 vCPUs (AMD EPYC).", "vdW-DF2 relaxation, 2 runs (78 atoms): 427 to 1,224 s each on 16 vCPUs (AMD EPYC).", "vdW-DF2 single point, 2 runs (78 atoms): 102 to 107 s each on 16 vCPUs (AMD EPYC).", "RPBE relaxation, 2 runs (78 atoms): 813 to 1,018 s each on 8 vCPUs (AMD EPYC).", "RPBE single point, 2 runs (78 atoms): 75 to 81 s each on 16 vCPUs (AMD EPYC)."]}